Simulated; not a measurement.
{"formula": "HgN2I2", "space_group": "C2/m", "property": "Bader charges", "method": {"name": "r²SCAN+rVV10, with Bader's analysis of the density", "program": "our DFT code", "known_error": "In our tests on over 100 crystals, our DFT code's and VASP's mean charges of an element differed by 0.01 e in the median, and by about 0.3 e at most, in perchlorates, where our DFT code's match a calculation with all the electrons."}, "notes": ["A Bader charge is not an oxidation state: in a salt it's usually smaller, and in an alloy it also counts how the atoms share the space.", "Our own script averages the atoms' charges, and gives any maximum of the density on a bond between two like atoms of a non-metal or metalloid to those atoms.", "The values leave out spin–orbit coupling.", "The remaining notes are on the crystal's structure and ground state.", "The gap in r²SCAN+rVV10 is typically 20 to 30% too narrow, by our tests.", "With spin–orbit coupling a gap in r²SCAN+rVV10 is usually too narrow, so it needn't be nearer the real one than the gap without."], "caution": "The crystal's structure or ground state is in some doubt; see the notes after the results.", "structure": {"cell": {"a": 7.477, "b": 4.232, "c": 9.831, "beta": 90.88}, "sites": [["Hg", "2a", 0, 0, 0], ["N", "4i", -0.071, 0, 0.5126], ["I", "4i", 0.3419, 0, 0.822]], "relaxed_in": "r²SCAN+rVV10", "starting_structure": "a calculated one from the Alexandria database"}, "values": {"mean_charges_e": {"Hg": 0.54, "N": -0.01, "I": -0.25}, "mean_basin_volumes_Å3": {"Hg": 22.8, "N": 19.2, "I": 44.2}}, "ground_state": {"method": "r²SCAN+rVV10", "program": "our DFT code", "energy_above_hull_meV_per_atom": 38, "magnetic_order": "none"}, "notes_on_the_results": {"notes": ["The basins leave out 4% of the cell, where the density is under 0.001 electrons per bohr³.", "The remaining notes are on the crystal's structure and ground state.", "The crystal's relaxation moved far from the starting structure."]}, "run_times": {"this_property": ["Our DFT code, r²SCAN+rVV10 single point with Bader charges (5 atoms, 243 k-points): 16 s on 4 vCPUs (Intel Xeon)."]}}